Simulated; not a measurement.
{"formula": "LiTlCeSe3", "space_group": "P2_1/m", "property": "Bader charges", "method": {"name": "r²SCAN+rVV10, with Bader's analysis of the density", "program": "our DFT code", "known_error": "In our tests on over 100 crystals, our DFT code's and VASP's mean charges of an element differed by 0.01 e in the median, and by about 0.3 e at most, in perchlorates, where our DFT code's match a calculation with all the electrons."}, "notes": ["Sites are numbered by element in the order of the structure's list, and are given only where an element's atoms differ by 0.05 e or more.", "A Bader charge is not an oxidation state: in a salt it's usually smaller, and in an alloy it also counts how the atoms share the space.", "Our own script averages the atoms' charges, and gives any maximum of the density on a bond between two like atoms of a non-metal or metalloid to those atoms.", "The values leave out spin–orbit coupling.", "The remaining notes are on the crystal's structure and ground state.", "r²SCAN leaves the 4f electron of trivalent Ce at the Fermi level, which can make an insulator a metal. A partly filled 4f shell has several states in r²SCAN, and a calculation can end in one that is up to 0.1 eV per atom above the lowest.", "Without spin–orbit coupling, a narrow gap in r²SCAN+rVV10 of a compound of Sb, Te, Hg or Tl can be too wide as well as too narrow."], "caution": "The crystal's structure or ground state is in some doubt; see the notes after the results.", "values": {"mean_charges_e": {"Li": 0.87, "Tl": 0.6, "Ce": 1.83, "Se": -1.1}, "charges_of_unlike_sites_e": {"Se1": -1.06, "Se2": -1.0, "Se3": -1.24}, "mean_basin_volumes_Å3": {"Li": 3.6, "Tl": 31.2, "Ce": 19.7, "Se": 36.8}}, "structure": {"cell": {"a": 8.78, "b": 4.262, "c": 9.196, "beta": 102.9}, "sites": [["Li", "2e", 0.0796, 0.25, 0.0913], ["Tl", "2e", 0.1934, 0.25, 0.7465], ["Ce", "2e", 0.6761, 0.25, 0.6609], ["Se", "2e", 0.1212, 0.25, 0.3748], ["Se", "2e", 0.5483, 0.25, 0.3396], ["Se", "2e", 0.7896, 0.25, 0.9663]], "relaxed_in": "r²SCAN+rVV10", "starting_structure": "a calculated one from the Alexandria database"}, "ground_state": {"method": "r²SCAN+rVV10", "program": "our DFT code", "energy_above_hull_meV_per_atom": 67, "magnetic_order": "none"}, "notes_on_the_results": {"notes": ["The remaining notes are on the crystal's structure and ground state.", "Its Ce comes out tetravalent, with no moment, which is doubtful in a compound without N, O, F or Cl: in our tests Ce was trivalent in all 30 such compounds that had a gap and a measured structure, though most of their formulas ask for that. So the real crystal, if it exists, may have moments on Ce, and then a narrower gap or none, whatever the method's usual error."]}, "run_times": {"this_property": ["Our DFT code, r²SCAN+rVV10 single point with Bader charges (12 atoms, 120 k-points): 31 s on 16 vCPUs (Intel Xeon)."]}}